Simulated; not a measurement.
{"material": "amorphous SiO₂/largely crystalline HfO₂ with an oxide layer of 50% Ge and 50% La", "family": "dipole layers between amorphous silica and largely crystalline hafnia", "design": {"dopant": "Ge", "codopant": "La", "share": 50}, "added_cations_1e14_per_cm2": {"Ge": 3.63, "La": 3.63}, "method": "Learned potentials made this structure. NEP89 quenched the two films, and PET-MAD relaxed them, and then, with every mass set to 25 u, melted the middle of the stack at 5000 K, held it at 3200 K for 4.5 ps, cooled it to 1400 K in 9 ps and then to 100 K, and relaxed it. r²SCAN at 500 eV (PAW, Γ point, dipole correction) then relaxed it for up to 12 steps, towards 0.12 eV/Å. Atoms tagged 0 stayed where the potentials put them, and those tagged 2 moved as one body. The undoped stacks' and crystalline oxides' values were calculated beforehand in the DFT code, with the same PAW files. A threshold shift is the vacuum step of a blank, which is the same stack with a layer of HfO₂, less this stack's.", "check_against_measurements": "This method missed its check: for six elements, differences between mean shifts were 0.32 V off, where 0.25 was allowed and predicting no change gives 0.44. That supports a large change's direction, and not its size. The other quantities are unchecked. No measured shift was compared for Ge.", "limits": "There is no silicon channel, gate metal or fixed charge, and the layer was put at the interface by hand. The potentials have no explicit long-range electrostatics. PET-MAD's energies favour large dipoles more than r²SCAN's do, so it probably exaggerates differences between layers. The slab's free faces can set its gap. The melt's height is fixed by an assumed volume for each oxide, which the added thickness mostly repeats.", "note": "This is one small glass. Its step scatters from glass to glass by 0.6 to 1.2 V, depending on the layer, so only the mean of many is a prediction. A state's shares are as the DFT code divides it among the atoms, and another division would give other shares.", "zero_of_the_shifts": "The blank only adds HfO₂ to HfO₂, which should shift nothing, yet its vacuum step lies 0.26 ± 0.05 V from that of the stack with no layer, for an unknown cause. So the zero of these shifts is unsure by about that much, and those from the blank were mostly more negative than the measured ones.", "threshold_shift_of_all_cells_V": {"mean": -0.325, "standard_error": 0.071, "cells": 128, "mean_from_the_stack_with_no_layer": -0.06}, "r2SCAN": {"vacuum_step_hafnia_less_silica_eV": -1.22, "slab_gap_eV": 4.184, "highest_filled_state_shares": {"Si": 0.0, "O": 0.95, "Hf": 0.03, "La": 0.01, "Ge": 0.0}, "lowest_empty_state_shares": {"Si": 0.0, "O": 0.46, "Hf": 0.52, "La": 0.01, "Ge": 0.02}, "threshold_shift_V": -0.32, "largest_force_left_eV_per_angstrom": 0.112, "dopants": {"Ge": {"effective_coordination_number": 3.95, "oxygen_bond_angstrom": 1.752, "share_of_its_oxygens_on_Si": 0.33, "share_of_its_oxygens_on_Hf": 0.47}, "La": {"effective_coordination_number": 4.78, "oxygen_bond_angstrom": 2.424, "share_of_its_oxygens_on_Si": 0.3, "share_of_its_oxygens_on_Hf": 0.75}}, "Si_O_Si_bridges": 42, "oxygens_on_one_Si": 12, "O_O_bonds": 0}, "structure_from_the_learned_potentials": {"cell_angstrom": [10.5, 10.5, 30.0], "elements": "Si O Si O O O O Si Si Si O Si Si O O O O O Si O O O Si Si O O Si O O Si Si O Si O O O O O Si O O Si O O O O O Si Si O O O O Si Si O O O O O O Si Si O O O O Si O Si O O O Hf Hf O Hf Hf O Hf Hf O O O O O O O O O Hf Hf Hf O O O O O O O Hf Hf Hf Hf O O O O Hf O O O Hf O O Hf O O O O O Hf O O O O O Hf O O O O Hf O Hf Hf Hf Hf O O O O O Hf La O La Ge O La O O O La O Ge O O O O Ge O O O Ge O", "tags": "1111100100001101100111010101011000010011100001010010110000011100101110112221112112112111112221111212111212121111121222121121221211121111121112211111111111111111111111", "positions_angstrom": [[6.353, 6.987, 9.794], [7.453, 8.667, 20.442], [1.81, 4.213, 10.87], [7.462, 1.925, 12.114], [9.773, 10.307, 10.024], [4.228, 0.771, 6.215], [3.615, 0.023, 8.57], [0.265, 6.778, 10.358], [8.544, 1.323, 6.331], [1.654, 8.799, 6.835], [7.317, 7.693, 6.312], [6.32, 3.353, 6.367], [8.126, 7.117, 12.047], [7.71, 3.324, 9.938], [10.498, 6.438, 8.756], [6.969, 6.33, 11.168], [9.386, 7.237, 11.066], [3.289, 8.769, 6.666], [4.272, 9.977, 7.185], [6.316, 8.571, 10.227], [0.423, 10.288, 12.34], [8.352, 6.435, 13.494], [1.027, 1.058, 6.046], [6.172, 3.178, 9.374], [3.034, 5.487, 8.232], [5.393, 2.211, 10.465], [7.544, 6.204, 6.955], [1.325, 7.986, 10.741], [8.376, 9.32, 8.195], [6.426, 1.157, 11.137], [8.514, 2.897, 11.31], [3.107, 3.1, 7.341], [0.102, 6.146, 7.176], [7.594, 2.522, 5.782], [7.888, 10.376, 5.915], [4.98, 2.1, 15.845], [9.104, 5.886, 6.648], [1.35, 9.315, 8.377], [0.206, 0.672, 11.002], [1.13, 7.484, 13.452], [0.718, 5.404, 11.099], [2.081, 4.222, 7.876], [1.308, 1.248, 7.652], [0.946, 4.78, 6.869], [2.177, 1.953, 5.268], [1.908, 3.155, 12.065], [8.712, 1.345, 7.975], [6.112, 8.929, 11.81], [7.343, 9.203, 6.915], [6.665, 4.953, 6.374], [7.237, 0.526, 9.922], [1.139, 9.95, 5.788], [5.012, 8.175, 12.732], [4.034, 5.465, 9.504], [8.544, 0.18, 9.099], [5.803, 9.532, 7.307], [6.145, 2.661, 7.846], [0.892, 7.412, 6.527], [7.179, 6.339, 8.534], [8.845, 4.209, 12.139], [1.539, 3.679, 9.329], [3.598, 1.611, 16.639], [2.012, 0.276, 8.763], [4.918, 3.121, 5.53], [3.251, 5.018, 10.833], [10.025, 1.533, 5.686], [1.663, 0.783, 10.256], [4.08, 8.971, 13.837], [5.329, 4.518, 9.352], [3.613, 2.255, 6.041], [4.747, 6.887, 9.588], [7.584, 8.616, 12.418], [2.033, 9.608, 22.883], [9.039, 7.936, 24.013], [0.3, 5.5, 22.405], [0.308, 8.639, 20.814], [9.039, 2.62, 21.788], [8.512, 3.276, 16.25], [9.048, 4.51, 22.91], [6.173, 0.267, 16.024], [5.661, 7.71, 20.196], [7.29, 6.691, 24.141], [5.204, 9.618, 19.821], [7.418, 1.064, 21.597], [5.537, 1.544, 23.587], [2.139, 5.15, 19.276], [7.543, 6.031, 20.314], [5.607, 1.702, 19.858], [0.335, 3.565, 21.345], [3.813, 5.017, 16.562], [3.78, 0.208, 23.42], [7.281, 0.208, 23.432], [5.536, 7.944, 24.007], [2.492, 9.551, 19.59], [3.773, 3.608, 21.387], [7.934, 1.204, 15.692], [4.069, 4.038, 14.092], [3.792, 9.13, 24.723], [9.864, 9.124, 16.233], [9.04, 1.54, 23.603], [0.649, 10.429, 19.894], [9.272, 0.285, 17.247], [3.76, 0.782, 19.45], [3.8, 5.503, 22.403], [3.859, 6.633, 20.48], [2.038, 1.544, 23.585], [6.754, 3.539, 17.232], [2.028, 7.037, 22.206], [7.386, 4.154, 19.143], [3.798, 1.074, 21.59], [0.761, 0.135, 17.895], [6.526, 8.821, 16.032], [2.075, 2.612, 21.862], [5.55, 4.517, 22.9], [0.668, 6.616, 16.158], [0.279, 0.206, 23.43], [5.53, 7.036, 22.201], [3.789, 6.689, 24.144], [2.878, 7.354, 18.159], [0.285, 9.126, 24.732], [8.286, 7.249, 17.622], [7.047, 0.118, 19.804], [7.279, 9.129, 24.732], [0.095, 6.051, 20.46], [2.049, 4.514, 22.902], [0.29, 6.685, 24.15], [7.221, 3.633, 21.346], [7.304, 5.5, 22.403], [8.995, 4.559, 17.867], [4.818, 10.28, 14.467], [3.463, 7.972, 14.952], [5.538, 9.609, 22.871], [3.924, 5.527, 18.473], [9.133, 10.294, 19.279], [5.409, 4.211, 15.588], [9.19, 7.58, 20.162], [5.485, 2.605, 21.78], [2.035, 7.94, 24.012], [7.146, 0.256, 17.836], [4.172, 0.151, 17.285], [0.081, 1.023, 21.593], [9.042, 7.033, 22.205], [9.033, 9.604, 22.886], [1.827, 7.255, 19.95], [2.218, 9.057, 16.891], [2.492, 1.419, 15.496], [3.37, 1.962, 13.406], [1.388, 8.767, 12.355], [7.205, 3.813, 14.514], [2.225, 5.901, 14.635], [3.28, 2.345, 18.027], [5.651, 10.499, 11.911], [6.355, 6.0, 15.778], [0.465, 3.601, 18.765], [5.425, 4.564, 19.329], [6.66, 7.307, 16.826], [9.941, 2.167, 17.067], [8.815, 2.704, 19.73], [0.141, 7.75, 18.552], [1.902, 1.684, 20.003], [8.52, 4.728, 13.764], [5.62, 7.101, 18.263], [9.906, 2.085, 11.112], [9.721, 4.319, 14.942], [9.92, 7.509, 16.937], [2.872, 9.63, 12.892]]}, "structure_after_r2SCAN": {"cell_angstrom": [10.5, 10.5, 30.0], "elements": "Si O Si O O O O Si Si Si O Si Si O O O O O Si O O O Si Si O O Si O O Si Si O Si O O O O O Si O O Si O O O O O Si Si O O O O Si Si O O O O O O Si Si O O O O Si O Si O O O Hf Hf O Hf Hf O Hf Hf O O O O O O O O O Hf Hf Hf O O O O O O O Hf Hf Hf Hf O O O O Hf O O O Hf O O Hf O O O O O Hf O O O O O Hf O O O O Hf O Hf Hf Hf Hf O O O O O Hf La O La Ge O La O O O La O Ge O O O O Ge O O O Ge O", "tags": "1111100100001101100111010101011000010011100001010010110000011100101110112221112112112111112221111212111212121111121222121121221211121111121112211111111111111111111111", "positions_angstrom": [[6.347, 6.981, 9.802], [7.158, 8.662, 20.383], [1.76, 4.228, 10.845], [7.454, 1.932, 12.093], [9.788, 10.317, 10.004], [4.228, 0.771, 6.215], [3.615, 0.023, 8.57], [0.222, 6.786, 10.353], [8.544, 1.323, 6.331], [1.654, 8.799, 6.835], [7.317, 7.693, 6.312], [6.32, 3.353, 6.367], [8.095, 7.115, 12.056], [7.682, 3.361, 9.928], [10.498, 6.438, 8.756], [6.939, 6.317, 11.181], [9.334, 7.241, 11.046], [3.289, 8.769, 6.666], [4.272, 9.977, 7.185], [6.307, 8.562, 10.243], [0.38, 10.365, 12.33], [8.311, 6.423, 13.498], [1.027, 1.058, 6.046], [6.15, 3.179, 9.373], [3.034, 5.487, 8.232], [5.389, 2.184, 10.44], [7.544, 6.204, 6.955], [1.266, 8.002, 10.724], [8.376, 9.32, 8.195], [6.419, 1.144, 11.132], [8.487, 2.917, 11.287], [3.107, 3.1, 7.341], [0.102, 6.146, 7.176], [7.594, 2.522, 5.782], [7.888, 10.376, 5.915], [4.692, 2.119, 15.795], [9.104, 5.886, 6.648], [1.35, 9.315, 8.377], [0.191, 0.722, 10.972], [0.906, 7.573, 13.442], [0.677, 5.416, 11.1], [2.081, 4.222, 7.876], [1.308, 1.248, 7.652], [0.946, 4.78, 6.869], [2.177, 1.953, 5.268], [1.813, 3.134, 12.002], [8.712, 1.345, 7.975], [6.088, 8.924, 11.828], [7.343, 9.203, 6.915], [6.665, 4.953, 6.374], [7.241, 0.51, 9.927], [1.139, 9.95, 5.788], [4.982, 8.18, 12.753], [4.016, 5.468, 9.513], [8.544, 0.18, 9.099], [5.803, 9.532, 7.307], [6.145, 2.661, 7.846], [0.892, 7.412, 6.527], [7.179, 6.339, 8.534], [8.817, 4.202, 12.157], [1.504, 3.69, 9.31], [3.332, 1.616, 16.61], [2.012, 0.276, 8.763], [4.918, 3.121, 5.53], [3.204, 5.025, 10.826], [10.025, 1.533, 5.686], [1.658, 0.802, 10.247], [3.961, 8.965, 13.783], [5.296, 4.508, 9.359], [3.613, 2.255, 6.041], [4.74, 6.882, 9.599], [7.559, 8.61, 12.439], [1.72, 9.592, 22.834], [8.726, 7.92, 23.964], [-0.014, 5.484, 22.356], [-0.008, 8.626, 20.759], [8.722, 2.602, 21.753], [8.258, 3.266, 16.236], [8.735, 4.494, 22.861], [5.918, 0.312, 15.995], [5.359, 7.717, 20.151], [6.976, 6.675, 24.092], [4.91, 9.624, 19.768], [7.095, 1.054, 21.559], [5.224, 1.528, 23.538], [1.836, 5.173, 19.189], [7.238, 6.015, 20.27], [5.309, 1.71, 19.813], [0.022, 3.545, 21.309], [3.572, 5.046, 16.498], [3.467, 0.193, 23.371], [6.968, 0.192, 23.383], [5.223, 7.929, 23.958], [2.192, 9.541, 19.552], [3.458, 3.592, 21.345], [7.684, 1.219, 15.651], [3.831, 4.05, 14.045], [3.478, 9.115, 24.674], [9.551, 9.116, 16.169], [8.726, 1.524, 23.554], [0.345, 10.414, 19.85], [8.994, 0.278, 17.203], [3.468, 0.773, 19.409], [3.486, 5.487, 22.354], [3.554, 6.639, 20.421], [1.725, 1.528, 23.536], [6.458, 3.537, 17.163], [1.715, 7.021, 22.157], [7.057, 4.131, 19.1], [3.489, 1.058, 21.542], [0.474, 0.094, 17.841], [6.221, 8.86, 16.019], [1.764, 2.59, 21.822], [5.236, 4.501, 22.851], [0.402, 6.639, 16.097], [-0.035, 0.19, 23.381], [5.217, 7.02, 22.152], [3.476, 6.673, 24.095], [2.598, 7.376, 18.102], [-0.028, 9.11, 24.683], [7.998, 7.241, 17.556], [6.769, 0.117, 19.759], [6.966, 9.113, 24.683], [-0.215, 6.024, 20.408], [1.735, 4.498, 22.853], [-0.024, 6.669, 24.101], [6.906, 3.623, 21.31], [6.991, 5.485, 22.354], [8.682, 4.554, 17.853], [4.618, 10.319, 14.407], [3.29, 7.991, 14.886], [5.225, 9.593, 22.822], [3.627, 5.548, 18.414], [8.842, 10.292, 19.228], [5.173, 4.244, 15.529], [8.884, 7.547, 20.105], [5.175, 2.591, 21.739], [1.722, 7.924, 23.963], [6.866, 0.298, 17.799], [3.907, 0.164, 17.25], [-0.226, 1.008, 21.548], [8.729, 7.017, 22.156], [8.72, 9.588, 22.837], [1.526, 7.267, 19.886], [1.94, 9.074, 16.819], [2.223, 1.38, 15.476], [3.17, 1.922, 13.416], [1.276, 8.798, 12.318], [6.992, 3.861, 14.457], [2.001, 5.931, 14.59], [2.998, 2.358, 17.987], [5.652, 10.495, 11.916], [6.088, 6.043, 15.696], [0.153, 3.615, 18.776], [5.118, 4.583, 19.284], [6.372, 7.33, 16.775], [9.658, 2.164, 17.087], [8.478, 2.663, 19.699], [-0.163, 7.731, 18.497], [1.592, 1.671, 19.955], [8.371, 4.711, 13.754], [5.342, 7.11, 18.214], [9.876, 2.123, 11.041], [9.534, 4.246, 14.951], [9.635, 7.51, 16.873], [2.806, 9.591, 12.769]]}, "run_times": ["melt and quench of 2 cells with the learned potential PET-MAD, 64 runs (166 atoms): 2,904 to 7,029 s each on 4 vCPUs (AMD EPYC, Intel Xeon).", "r²SCAN relaxation, 128 runs (166 atoms): 100 to 1,535 s each on 16 vCPUs (AMD EPYC, Intel Xeon).", "HSE06 single point, 4 runs (166 atoms): 404 to 807 s each on 16 vCPUs (AMD EPYC, Intel Xeon)."]}